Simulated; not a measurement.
{"formula": "K3AgU3S8", "space_group": "R-3m", "property": "refractive index and optical absorption", "method": {"name": "r²SCAN+rVV10 by independent particles, moved to HSE06's gap, without excitons, local fields, phonons or spin–orbit coupling", "program": "dft", "known_error": "We have no test on magnets, and in our tests on 54 other crystals with direct gaps over 1.2 eV, it missed the refractive index measured below the gap by 3% on average."}, "notes": ["Spin–orbit coupling, which is left out, splits a partly filled f shell, and may change the gap and this spectrum markedly.", "The onsets share the error of HSE06's gap. We have no test on such magnets, and in our tests on four magnetic dioxides of actinides HSE06 missed the measured gap by 0.3 eV on average.", "Coordinates of k are in the reciprocal axes of the conventional cell.", "The remaining notes are on the crystal's structure and ground state.", "A partly filled 5f shell has several states in r²SCAN, and a calculation can end in one that is up to 0.1 eV per atom above the lowest, with another gap and another ranking of the magnetic orders.", "The ground state's moments on uranium are the spins alone, without the orbital moments that spin–orbit coupling brings. The real moments on uranium, and their order, may be quite different, or they may vanish.", "r²SCAN puts the filled 5f levels of uranium too high and the empty ones too low, so the real gap may be much wider than r²SCAN's.", "r²SCAN+rVV10 can choose the wrong magnetic order, or give one to a crystal that really has none."], "caution": "Some of these results are doubtful; see the notes after them.", "values": {"refractive_index_at_long_wavelengths": 2.39, "electronic_permittivity": 5.69, "refractive_index_at_589_nm": 3.04, "refractive_index_at_589_nm_by_polarisation": {"across c": 3.4, "along c": 2.14}, "birefringence_at_long_wavelengths": 0.466, "birefringence_at_589_nm": 1.255, "abbe_number": null, "onset_of_direct_absorption_at_1_per_μm_eV": 2.18, "onset_above_band_gap_eV": 0.07, "onset_of_direct_absorption_at_10_per_μm_eV": 2.23, "direct_absorption_at_589_nm_per_μm": 0, "efficiency_of_an_ideal_solar_cell_0.5_μm_thick_by_direct_absorption_percent": 18.2}, "structure": {"cell": {"a": 8.015, "c": 21.788}, "sites": [["K", "9d", 0.5, 0, 0.5], ["Ag", "3a", 0, 0, 0], ["U", "9e", 0.5, 0, 0], ["S", "6c", 0, 0, 0.264], ["S", "18h", 0.1579, 0.8421, 0.5994]], "relaxed_in": "r²SCAN+rVV10", "starting_structure": "a calculated one from the Alexandria database"}, "ground_state": {"method": "r²SCAN+rVV10", "program": "dft", "energy_above_hull_meV_per_atom": 51, "magnetic_order": "ferromagnetic", "kind_of_order_is_decided_in_this_method": false}, "notes_on_the_results": {"notes": ["Every transition is moved up by 1.51 eV, which makes the least direct gap 2.18 eV, as in HSE06. The band gap in HSE06 is 2.10 eV, and without phonons nothing is absorbed between the two.", "The transition across r²SCAN+rVV10's least direct gap, at a point near k = (0.14, 0.43, 1), is forbidden or nearly so: its Kane energy 2|p|²/m is under 0.01 eV. The first transition at that point whose mean Kane energy is 1 eV or more lies 2.98 eV higher. But absorption is strong just above that gap, so the transition across the least direct gap doesn't describe the edge.", "Some polarisation reaches 1 per μm at 2.18 eV, and at 2.68 eV all of them do, a spread of 0.50 eV. By axis, it is first reached at 2.18 eV across c and 2.68 eV along c.", "Up to 9 eV, the mean ε₂, smoothed by 0.1 eV, has peaks of 7.0 at 2.4 eV, 1.9 at 3.9 eV and 6.5 at 5.4 eV.", "The mean index doesn't rise from 656 nm to 486, where it is 2.73 and 1.88, so it has no Abbe number.", "Sunlight (AM1.5G) offers 12.4 mA/cm² above the band gap of 2.10 eV, of which a film 500 nm thick on a mirror, with no reflection at its front, absorbs 11.0 by direct transitions. With only the radiative loss of a perfect absorber with that gap, a film's efficiency would be 18.2%. That is as uncertain as the absorption near the edge.", "The shift exceeds the gap that it corrects, so the strength of the absorption near the edge is uncertain. Where that absorption is strong, the index is uncertain too, even at long wavelengths. In a magnet one shift for all transitions is crude, and those within an ion's own shell, which colour many such crystals, are missing. With uranium, spin–orbit coupling could lower the edge by anything from almost nothing to about 1.2 eV, and no value from this spectrum is corrected for that. If p, d or f levels of uranium form a band edge, spin–orbit coupling mixes them, which can brighten a weak or forbidden transition, though not one that parity forbids, and can shrink the spread between polarisations. r²SCAN+rVV10 misplaces the f levels of uranium, so the transitions from or to them are unreliable.", "The remaining notes are on the crystal's structure and ground state.", "The magnetic order is undecided, since the lowest states are too close to rank with confidence."]}, "run_times": {"this_property": ["HSE06 single point with band energies, 2 runs (15 atoms, 25 k-points, bands at 6 k-points, spin-polarised): 8.2 to 8.6 min each on 16 vCPUs (Intel Xeon).", "PBEsol+U single point, 2 runs (15 atoms, 2×2×2 k-mesh, spin-polarised): 34 to 89 s each on 4 vCPUs (Intel Xeon).", "PBEsol+U search for the lowest filling of the orbitals (15 atoms, 2×2×2 k-mesh, spin-polarised, light settings): 8.6 min on 4 vCPUs (Intel Xeon).", "r²SCAN+rVV10 single point with independent-particle optics, 2 runs (15 atoms, 100 k-points, spin-polarised): 71 s (1 k-point for the optics, 60 empty bands) and 5.6 min (109 empty bands, k·p interpolation between the k-points) on 16 vCPUs (Intel Xeon).", "Together these used 7.0 vCPU-hours."]}}